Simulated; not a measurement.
{"material": "amorphous SiO₂/largely crystalline HfO₂ with an oxide layer of 75% Dy and 25% Sm", "family": "dipole layers between amorphous silica and largely crystalline hafnia", "design": {"dopant": "Dy", "codopant": "Sm", "share": 25}, "added_cations_1e14_per_cm2": {"Dy": 5.44, "Sm": 1.81}, "method": "Learned potentials made this structure. NEP89 quenched the two films, and PET-MAD relaxed them, and then, with every mass set to 25 u, melted the middle of the stack at 5000 K, held it at 3200 K for 4.5 ps, cooled it to 1400 K in 9 ps and then to 100 K, and relaxed it. r²SCAN in our DFT code at 500 eV (PAW, Γ point, dipole correction) then relaxed it for up to 12 steps, towards 0.12 eV/Å. Atoms tagged 0 stayed where the potentials put them, and those tagged 2 moved as one body. The undoped stacks' and crystalline oxides' values were calculated beforehand in our DFT code, with the same PAW files. A threshold shift is the vacuum step of a blank, which is the same stack with a layer of HfO₂, less this stack's. The learned potential is poor for open 4f shells, so it melted Y in place of Dy, and only the DFT relaxation tells the two apart. There Dy is trivalent, with its 4f electrons held in the core, so their levels are left out of the gap. The learned potential is poor for open 4f shells, so it melted Y in place of Sm, and only the DFT relaxation tells the two apart. There Sm is trivalent, with its 4f electrons held in the core, so their levels are left out of the gap.", "check_against_measurements": "This method missed its check: for six elements, differences between mean shifts were 0.32 V off, where 0.25 was allowed and predicting no change gives 0.44. That supports a large change's direction, and not its size. The other quantities are unchecked. Measured with Dy alone, in other stacks: about −0.25 V from a 1 nm cap, of which an unknown share reached the interface (Van Elshocht et al., Journal of Vacuum Science and Technology B 27, 209, 2009). No measured shift was compared for Sm.", "limits": "There is no silicon channel, gate metal or fixed charge, and the layer was put at the interface by hand. The potentials have no explicit long-range electrostatics. PET-MAD's energies favour large dipoles more than r²SCAN's do, so it probably exaggerates differences between layers. The slab's free faces can set its gap. The melt's height is fixed by an assumed volume for each oxide, which the added thickness mostly repeats.", "note": "This is one small glass. Its step scatters from glass to glass by 0.6 to 1.2 V, depending on the layer, so only the mean of many is a prediction. A state's shares are as our DFT code divides it among the atoms, and another division would give other shares.", "caution": "Some of these results are doubtful; see the notes after them.", "zero_of_the_shifts": "The blank only adds HfO₂ to HfO₂, which should shift nothing, yet its vacuum step lies 0.26 ± 0.05 V from that of the stack with no layer, for an unknown cause. So the zero of these shifts is unsure by about that much, and those from the blank were mostly more negative than the measured ones.", "threshold_shift_of_all_cells_V": {"mean": -0.396, "standard_error": 0.062, "cells": 128, "mean_from_the_stack_with_no_layer": -0.131}, "r2SCAN": {"vacuum_step_hafnia_less_silica_eV": -1.74, "slab_gap_eV": 4.055, "highest_filled_state_shares": {"O": 0.96, "Si": 0.03, "Hf": 0.0, "Sm": 0.0, "Dy": 0.01}, "lowest_empty_state_shares": {"O": 0.4, "Si": 0.0, "Hf": 0.6, "Sm": 0.0, "Dy": 0.0}, "threshold_shift_V": 0.19, "largest_force_left_eV_per_angstrom": 0.281, "dopants": {"Dy": {"effective_coordination_number": 5.32, "oxygen_bond_angstrom": 2.277, "share_of_its_oxygens_on_Si": 0.59, "share_of_its_oxygens_on_Hf": 0.55}, "Sm": {"effective_coordination_number": 5.24, "oxygen_bond_angstrom": 2.324, "share_of_its_oxygens_on_Si": 0.55, "share_of_its_oxygens_on_Hf": 0.73}}, "Si_O_Si_bridges": 37, "oxygens_on_one_Si": 22, "O_O_bonds": 0}, "structure_from_the_learned_potentials": {"cell_angstrom": [10.5, 10.5, 29.0], "elements": "O O Si O O O O O O O Si O O O Si Si O O Si Si O O Si Si O O Si O Si Si O Si Si Si Si Si O Si Si O Si O Si O O O O O Si O O O O O O Si O O O O O O O Si O O Si O O O O O Hf O O Hf O O O O O Hf Hf Hf O Hf O O O O Hf O O O Hf O O Hf Hf O O O O O O O Hf O O O Hf Hf Hf O O O O O O O O Hf O O O Hf Hf Hf O Hf O Hf O O Hf O O O O Hf Hf Hf O O Sm O Dy O O O Dy Dy O O O O Dy Dy O Sm O O O Dy", "tags": "01011101001011010000100101111100011100000000010100001111011111011111100021121221221111222221221111221121121221112112212122112112122221121122122111111111111111111111", "positions_angstrom": [[8.918, 8.432, 8.225], [3.124, 0.632, 15.241], [9.775, 1.052, 6.991], [7.913, 7.742, 10.877], [1.52, 8.765, 12.208], [5.629, 0.412, 10.883], [4.837, 8.443, 7.823], [8.614, 10.492, 16.273], [6.283, 1.078, 8.439], [0.777, 1.049, 6.404], [5.879, 6.665, 14.576], [5.702, 6.305, 5.395], [0.636, 0.34, 10.827], [4.578, 6.543, 9.744], [7.134, 6.383, 6.267], [4.101, 1.957, 15.181], [3.78, 4.45, 5.14], [2.109, 9.531, 5.279], [1.842, 8.138, 6.121], [5.511, 2.351, 7.793], [1.234, 9.158, 15.837], [2.535, 3.349, 7.094], [4.111, 5.93, 5.79], [8.552, 3.452, 10.321], [6.579, 3.515, 7.571], [3.075, 0.35, 11.945], [0.331, 1.553, 9.845], [4.188, 4.75, 11.583], [1.49, 10.391, 12.139], [8.872, 8.561, 9.843], [4.159, 5.885, 7.414], [8.142, 3.76, 7.293], [2.794, 3.078, 8.663], [8.98, 3.342, 15.236], [3.378, 5.58, 10.456], [0.353, 7.926, 16.359], [8.94, 2.442, 6.692], [2.239, 0.499, 5.977], [9.228, 8.556, 6.635], [8.087, 7.658, 5.865], [5.133, 6.892, 8.258], [8.111, 5.044, 6.268], [3.501, 2.99, 5.829], [4.367, 2.756, 8.862], [4.866, 2.257, 6.319], [10.005, 2.756, 10.571], [2.849, 6.98, 5.472], [10.394, 6.62, 12.43], [3.508, 9.333, 8.152], [3.264, 0.193, 7.258], [6.653, 6.576, 7.809], [2.259, 8.384, 7.69], [10.393, 8.192, 10.291], [2.134, 6.585, 10.898], [6.974, 4.875, 18.131], [4.211, 10.055, 11.129], [0.204, 7.961, 6.177], [2.64, 4.503, 9.452], [7.999, 4.447, 11.473], [6.577, 6.768, 16.069], [4.835, 8.803, 11.919], [7.417, 10.352, 13.21], [8.663, 4.085, 8.804], [6.898, 0.788, 9.913], [3.541, 9.715, 9.697], [6.998, 7.533, 13.626], [0.86, 7.471, 11.457], [1.758, 2.03, 9.262], [5.197, 1.704, 16.436], [9.102, 10.183, 6.382], [2.8, 1.732, 5.046], [9.939, 0.973, 8.611], [10.47, 8.043, 23.527], [3.444, 7.719, 17.936], [7.32, 7.665, 18.162], [6.97, 2.795, 23.529], [8.91, 7.993, 20.146], [1.723, 4.088, 23.901], [3.47, 1.32, 22.14], [4.403, 7.256, 14.754], [10.468, 9.295, 21.943], [3.47, 2.794, 23.527], [6.799, 8.903, 12.167], [10.462, 9.18, 19.81], [0.022, 0.297, 18.377], [1.762, 6.58, 18.486], [8.72, 1.65, 23.953], [3.47, 6.571, 22.141], [6.971, 6.57, 22.141], [8.718, 9.338, 23.901], [8.72, 5.458, 22.428], [0.175, 7.97, 18.025], [10.471, 6.572, 22.137], [1.719, 1.648, 23.951], [1.932, 1.229, 18.727], [9.079, 2.767, 19.331], [0.821, 0.569, 13.392], [10.452, 4.07, 19.85], [3.47, 8.044, 23.528], [5.219, 1.648, 23.953], [1.775, 10.438, 20.328], [3.439, 10.306, 18.143], [10.469, 1.321, 22.141], [8.48, 2.539, 16.593], [5.799, 9.573, 15.785], [5.22, 6.898, 23.953], [7.454, 8.822, 16.488], [6.969, 9.294, 21.945], [10.469, 4.045, 21.947], [0.065, 3.026, 15.028], [7.175, 8.894, 19.876], [8.594, 1.116, 18.175], [6.971, 8.043, 23.528], [1.776, 7.962, 19.972], [3.287, 3.337, 15.251], [5.216, 4.089, 23.902], [8.716, 4.09, 23.903], [1.738, 5.327, 20.268], [6.97, 1.321, 22.141], [5.158, 10.429, 20.226], [8.722, 6.898, 23.953], [5.22, 0.208, 22.428], [6.98, 10.159, 18.178], [3.849, 2.262, 19.004], [3.47, 4.044, 21.943], [5.237, 0.955, 18.34], [7.173, 3.87, 19.787], [1.718, 0.208, 22.426], [5.221, 4.844, 20.146], [5.22, 5.458, 22.429], [5.219, 9.338, 23.901], [8.718, 0.209, 22.428], [6.969, 4.043, 21.945], [3.191, 5.056, 18.096], [3.586, 8.982, 19.786], [1.718, 9.339, 23.899], [1.554, 2.793, 19.93], [8.727, 5.127, 20.319], [3.47, 9.293, 21.944], [10.47, 2.794, 23.529], [3.342, 3.992, 19.825], [1.719, 5.458, 22.429], [1.718, 6.898, 23.953], [1.292, 6.569, 16.301], [8.657, 5.937, 17.288], [1.478, 2.228, 17.114], [5.334, 6.371, 18.189], [7.415, 2.238, 10.44], [9.29, 7.736, 15.908], [8.664, 0.015, 20.177], [0.798, 0.844, 15.423], [3.608, 8.975, 15.856], [5.138, 2.031, 13.896], [7.976, 10.059, 10.102], [5.294, 7.843, 19.862], [7.986, 2.886, 14.037], [6.991, 1.105, 14.875], [8.568, 5.826, 13.124], [8.928, 4.987, 15.307], [1.612, 4.193, 16.166], [0.182, 5.07, 18.108], [6.738, 2.089, 18.986], [6.184, 5.228, 13.881], [5.778, 3.678, 12.511]]}, "structure_after_r2SCAN": {"cell_angstrom": [10.5, 10.5, 29.0], "elements": "O O Si O O O O O O O Si O O O Si Si O O Si Si O O Si Si O O Si O Si Si O Si Si Si Si Si O Si Si O Si O Si O O O O O Si O O O O O O Si O O O O O O O Si O O Si O O O O O Hf O O Hf O O O O O Hf Hf Hf O Hf O O O O Hf O O O Hf O O Hf Hf O O O O O O O Hf O O O Hf Hf Hf O O O O O O O O Hf O O O Hf Hf Hf O Hf O Hf O O Hf O O O O Hf Hf Hf O O Sm O Dy O O O Dy Dy O O O O Dy Dy O Sm O O O Dy", "tags": "01011101001011010000100101111100011100000000010100001111011111011111100021121221221111222221221111221121121221112112212122112112122221121122122111111111111111111111", "positions_angstrom": [[8.918, 8.432, 8.225], [3.964, 0.898, 14.946], [9.775, 1.052, 6.991], [7.886, 7.694, 10.677], [1.54, 8.814, 12.212], [5.723, 0.324, 10.867], [4.837, 8.443, 7.823], [9.482, 10.824, 15.893], [6.283, 1.078, 8.439], [0.777, 1.049, 6.404], [6.524, 6.821, 14.501], [5.702, 6.305, 5.395], [0.668, 0.391, 10.866], [4.619, 6.518, 9.743], [7.134, 6.383, 6.267], [5.058, 2.074, 14.771], [3.78, 4.45, 5.14], [2.109, 9.531, 5.279], [1.842, 8.138, 6.121], [5.511, 2.351, 7.793], [2.164, 9.514, 15.62], [2.535, 3.349, 7.094], [4.111, 5.93, 5.79], [8.559, 3.439, 10.305], [6.579, 3.515, 7.571], [3.158, 0.349, 11.926], [0.338, 1.564, 9.845], [4.01, 4.949, 11.691], [1.56, 10.441, 12.152], [8.905, 8.58, 9.802], [4.159, 5.885, 7.414], [8.142, 3.76, 7.293], [2.794, 3.078, 8.663], [10.171, 3.639, 15.029], [3.334, 5.661, 10.416], [1.308, 8.24, 16.052], [8.94, 2.442, 6.692], [2.239, 0.499, 5.977], [9.228, 8.556, 6.635], [8.087, 7.658, 5.865], [5.133, 6.892, 8.258], [8.111, 5.044, 6.268], [3.501, 2.99, 5.829], [4.367, 2.756, 8.862], [4.866, 2.257, 6.319], [10.032, 2.784, 10.562], [2.849, 6.98, 5.472], [10.538, 6.578, 12.277], [3.508, 9.333, 8.152], [3.264, 0.193, 7.258], [6.653, 6.576, 7.809], [2.259, 8.384, 7.69], [10.42, 8.307, 10.273], [2.16, 6.762, 10.69], [8.027, 5.135, 17.811], [4.288, 10.008, 11.149], [0.204, 7.961, 6.177], [2.652, 4.506, 9.462], [7.97, 4.409, 11.454], [7.432, 7.056, 15.847], [4.958, 8.817, 12.005], [7.99, 10.278, 12.924], [8.663, 4.085, 8.804], [6.94, 0.778, 9.882], [3.597, 9.671, 9.715], [7.447, 7.565, 13.354], [0.908, 7.561, 11.374], [1.761, 2.027, 9.244], [6.178, 1.992, 16.006], [9.102, 10.183, 6.382], [2.8, 1.732, 5.046], [9.939, 0.973, 8.611], [11.576, 8.36, 23.154], [4.485, 8.028, 17.673], [8.326, 7.971, 17.861], [8.076, 3.112, 23.156], [9.974, 8.314, 19.807], [2.829, 4.406, 23.528], [4.576, 1.637, 21.766], [5.054, 7.35, 14.792], [11.574, 9.612, 21.57], [4.576, 3.111, 23.154], [6.99, 8.952, 11.981], [11.537, 9.474, 19.447], [1.127, 0.598, 17.93], [2.828, 6.864, 18.161], [9.826, 1.966, 23.58], [4.576, 6.888, 21.768], [8.077, 6.887, 21.768], [9.825, 9.655, 23.528], [9.826, 5.775, 22.055], [1.166, 8.196, 17.732], [11.577, 6.89, 21.764], [2.825, 1.964, 23.578], [3.053, 1.556, 18.342], [10.132, 3.012, 19.107], [0.984, 0.669, 13.428], [11.559, 4.308, 19.498], [4.576, 8.361, 23.155], [6.326, 1.965, 23.58], [2.867, 10.752, 19.948], [4.5, 10.596, 17.767], [11.576, 1.638, 21.768], [10.026, 2.771, 16.406], [6.662, 9.84, 15.581], [6.327, 7.215, 23.58], [8.377, 9.107, 16.158], [8.075, 9.61, 21.572], [11.575, 4.362, 21.574], [1.214, 3.383, 14.597], [8.21, 9.189, 19.534], [9.645, 1.389, 17.887], [8.078, 8.36, 23.155], [2.816, 8.262, 19.643], [4.438, 3.564, 14.546], [6.322, 4.406, 23.529], [9.823, 4.407, 23.53], [2.85, 5.618, 19.918], [8.076, 1.638, 21.768], [6.244, 10.738, 19.841], [9.828, 7.214, 23.58], [6.326, 0.525, 22.055], [8.039, 10.432, 17.86], [4.971, 2.539, 18.642], [4.576, 4.361, 21.57], [6.316, 1.21, 17.89], [8.266, 4.13, 19.434], [2.825, 0.525, 22.053], [6.312, 5.138, 19.807], [6.326, 5.775, 22.056], [6.325, 9.655, 23.528], [9.825, 0.526, 22.055], [8.076, 4.36, 21.572], [4.306, 5.365, 17.744], [4.643, 9.292, 19.445], [2.824, 9.656, 23.526], [2.674, 3.071, 19.591], [9.835, 5.434, 19.898], [4.576, 9.61, 21.571], [11.576, 3.111, 23.156], [4.452, 4.274, 19.454], [2.825, 5.776, 22.056], [2.825, 7.215, 23.58], [2.287, 6.923, 15.968], [9.808, 6.288, 17.186], [2.665, 2.63, 16.758], [6.381, 6.653, 17.888], [7.492, 2.193, 10.386], [10.241, 8.083, 15.638], [9.774, 0.324, 19.815], [1.506, 1.16, 15.368], [4.465, 9.281, 15.657], [6.036, 1.993, 13.455], [8.025, 10.059, 10.066], [6.346, 8.142, 19.571], [9.092, 3.203, 13.9], [7.989, 1.312, 14.323], [8.898, 5.57, 13.106], [9.928, 5.239, 15.188], [2.776, 4.586, 15.629], [1.358, 5.302, 17.787], [7.809, 2.393, 18.506], [6.695, 5.294, 13.958], [5.689, 4.019, 12.561]]}, "notes_on_the_results": {"known_limit": "Where our DFT code holds a lanthanide's 4f shell in the core, it uses pslibrary's PAW files with an added f projector. That projector was set by agreement with VASP, so a repeat in VASP isn't wholly independent. "}, "run_times": ["melt and quench of 2 cells with the learned potential PET-MAD, 64 runs (164 atoms): 2,102 to 5,793 s each on 4 vCPUs (AMD EPYC, Intel Xeon).", "r²SCAN relaxation in our DFT code, 128 runs (164 atoms): 162 to 1,256 s each on 16 vCPUs (AMD EPYC, Intel Xeon).", "HSE06 single point in our DFT code, 4 runs (164 atoms): 432 to 1,277 s each on 16 vCPUs (AMD EPYC, Intel Xeon)."]}